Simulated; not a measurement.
{"material": "an amorphous solid of 25.7% As, 4.3% Ge, 11.4% Pb, 58.6% Se by atoms", "nominal_atomic_percent": {"As": 25.71, "Ge": 4.29, "Pb": 11.43, "Se": 58.57}, "how_its_cells_were_made": "The learned potential PET-MAD-S 1.6 cooled 6 melts of about 101 atoms (starting temperature 1100 to 1300 K) at 9 to 9.9 K/ps, under 1 GPa and with its pressure corrected to DFT's, to 45% of their starting temperature, and then to 300 K in a few ps. VASP, in r²SCAN+rVV10 without spin, then relaxed each glass's atoms and volume at 0 K. The melts were cooled under a load, which was chosen to bring six trial glasses near their measured densities. So fast a quench leaves more disorder than a real glass has, and the composition may really crystallise or unmix.", "cells": 6, "density": {"method": "The volume that VASP's r²SCAN+rVV10 gave after the learned potential's quench.", "known_error": "It was about 4% under the measured density in 32 chalcogenide glasses and films.", "g_per_cm3": 5.33}, "thermal_conductivity": {"method": "Calculated by the harmonic theory of Allen and Feldman, in r²SCAN+rVV10 without spin, by our plane-wave PAW DFT code. That relaxed each cell's atoms again at its volume, to 0.003 eV/Å, and found its force constants by perturbation theory, at 420 eV and Γ. They were interpolated to 4×4×4 wavevectors, with the long-ranged forces of the Born charges. Those forces are left out in cell 4, where the filled and empty levels at that k-point, which may be a defect's, lie within 0.5 eV, and the levels there are smeared by 0.05 eV. A mode's diffusivity sums its couplings to the others by the heat flux, and we gave that sum's delta function a Gaussian's standard deviation of 0.34 to 0.36 meV, which is four spacings of the lower half of the modes. The modes have Bose–Einstein statistics, and the structure is frozen at every temperature. Anharmonicity, the long free paths of sound waves, any electrons' heat and a film's interfaces are left out.", "known_error": "It usually reads low, and it failed its check on changes. For about 35 chalcogenide glasses and films at room temperature, it gave a median of about 0.75 of the measured value, and 0.6 to 1.15 for eight in ten. Most bulk selenides read about 0.7, as did Ge₂Sb₂Te₅, the best-measured film, while one laboratory's films and two Te-rich glasses mostly read high. It followed the changes among bulk Ge–Ga–Se glasses, but among like tellurides it did worse than assuming none. Other temperatures are unchecked, and many such glasses soften or crystallise below 600 K.", "numerical_tests": "In tests on about ten chalcogenide cells, another k-point moved the value at 300 K by up to 4%, and the recommended 500 eV by about 1% at most. Leaving out the Born charges' forces lowered it by 2 to 6%. VASP's force constants, with our own sum, gave 7% more in one cell. Twice the atoms moved GeSe₂'s by −1 ± 3%.", "cautions": ["Some of these results are doubtful; see the notes after them."], "at_300_k_w_per_m_k": 0.152, "its_standard_error_over_the_cells": 0.002, "by_cell_at_300_k_w_per_m_k": {"1": 0.163, "2": 0.15, "3": 0.145, "4": 0.152, "5": 0.155, "6": 0.15}, "thermal_diffusivity_at_300_k_mm2_per_s": 0.11, "by_temperature_w_per_m_k": {"100 K": 0.138, "150 K": 0.146, "200 K": 0.15, "250 K": 0.151, "300 K": 0.152, "400 K": 0.153, "500 K": 0.154, "600 K": 0.154}, "notes_on_the_results": {"cautions": ["In cell 1, some interpolated modes away from Γ are imaginary, and are left out."]}}, "minimum_thermal_conductivity": {"method": "Cahill and Pohl's formula, for comparison, with the speeds of sound from Voigt's averages of VASP's r²SCAN+rVV10 elastic constants. For those a learned potential proposed how the ions follow a strain.", "known_error": "It reads high. For about 35 chalcogenides, the value at 300 K was a median 1.3 times the measured one, and 1.1 to 2.1 for eight in ten. Such cells' Young's moduli average about 14% under the measured ones, so the speeds are probably a little low.", "longitudinal_and_transverse_speeds_km_per_s": [2.28, 1.18], "at_300_k_w_per_m_k": 0.27, "at_high_temperature_w_per_m_k": 0.27}, "thermodynamics": {"method": "Our harmonic sums over the same r²SCAN+rVV10 modes of our DFT code, at constant volume.", "known_error": "They weren't checked against measurements. They leave out anharmonicity, expansion, the glass transition and the configurational entropy.", "heat_capacity_j_per_g_k": {"100 K": 0.199, "150 K": 0.231, "200 K": 0.246, "250 K": 0.254, "300 K": 0.259, "400 K": 0.264, "500 K": 0.266, "600 K": 0.267}, "vibrational_entropy_at_300_k_j_per_k_and_mole_of_atoms": 43.8, "zero_point_energy_mev_per_atom": 23.9}, "vibrations": {"method": "Our sums over the same harmonic r²SCAN+rVV10 modes and Allen–Feldman diffusivities of our DFT code, with the cells pooled. A participation ratio is 1 where all atoms share a mode's energy equally.", "known_error": "They weren't checked against measurements. In four cells of various glasses, VASP's wavenumbers agreed within about 5 cm⁻¹ (root mean square). So small a cell describes the lowest band poorly, and overstates a localised mode's participation ratio.", "columns": ["per cent of the modes", "their mean diffusivity in mm²/s", "per cent of the conductivity at 300 K", "their mean participation ratio at Γ", "per cent of the infrared intensity at Γ, by the Born charges of cells 1, 2, 3, 5 and 6"], "by_wavenumber_per_cm": {"0 to 20": [2.9, 0.411, 11.4, 0.33, 0.4], "20 to 40": [10.3, 0.244, 23.8, 0.35, 2.5], "40 to 60": [12.1, 0.185, 21.1, 0.42, 4.7], "60 to 80": [11.3, 0.141, 14.9, 0.45, 6.3], "80 to 100": [10.0, 0.109, 10.2, 0.4, 6.3], "100 to 120": [9.0, 0.082, 6.8, 0.35, 6.8], "120 to 140": [7.1, 0.06, 3.9, 0.23, 8.1], "140 to 160": [5.0, 0.036, 1.7, 0.14, 6.8], "160 to 180": [2.1, 0.018, 0.3, 0.06, 5.1], "180 to 200": [3.3, 0.02, 0.6, 0.09, 7.7], "200 to 220": [5.2, 0.027, 1.2, 0.13, 12.0], "220 to 240": [6.6, 0.027, 1.5, 0.14, 11.3], "240 to 260": [7.5, 0.025, 1.6, 0.14, 9.4], "260 to 280": [5.1, 0.019, 0.8, 0.1, 6.6], "280 to 300": [1.9, 0.008, 0.1, 0.04, 3.8], "300 to 320": [0.6, 0.012, 0.1, 0.04, 2.2]}}, "dielectric_response": {"method": "Perturbation theory in r²SCAN+rVV10 by our DFT code, on one shifted k-point, with the ions' part from the harmonic modes at Γ. One soft mode can dominate that part in a cell, so these are medians over cells 1, 2, 3, 5 and 6.", "known_error": "These weren't checked against measurements, and defect levels in a quenched cell's gap can inflate them. In 99 chalcogenide cells the electronic constant was a median 6% above that of a method in VASP, and the static one 9%. In cells 1 and 6, the program warned that the k-points may be too few for this response.", "electronic_dielectric_constant": 9.71, "static_dielectric_constant": 21.6, "mean_born_charges_e": {"As": 1.83, "Ge": 2.63, "Pb": 3.36, "Se": -1.65}}, "run_times": ["r²SCAN+rVV10 relaxation, perturbation theory with a field and Allen–Feldman sums in our DFT code, 5 runs (101 to 102 atoms): 3,831 to 4,054 s each on 16 vCPUs (AMD EPYC).", "r²SCAN+rVV10 relaxation, perturbation theory and Allen–Feldman sums in our DFT code (99 atoms): 4,035 s on 16 vCPUs (AMD EPYC)."]}